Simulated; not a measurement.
{"formula": "YAgOS", "space_group": "Pcca", "property": "refractive index and optical absorption", "method": {"name": "r²SCAN by independent particles, moved to HSE06's gap, without excitons, local fields, phonons or spin–orbit coupling", "program": "dft", "known_error": "In our tests on 54 crystals with direct gaps over 1.2 eV, it missed the refractive index measured below the gap by 3% on average, while Abbe numbers were about a quarter too high, and absorption near the edge was often only half the measured."}, "notes": ["The onsets share the error of HSE06's gap. In our tests on 80 compounds of Cu or Ag, HSE06 missed the measured gap by 0.35 eV on average, and was usually too narrow.", "The remaining notes are on the crystal's structure and ground state.", "r²SCAN puts Cu's and Ag's filled d levels too high, so such a compound's gap is typically 0.6 to 1.1 eV too narrow, and can close."], "structure": {"cell": {"a": 5.407, "b": 9.302, "c": 5.518}, "sites": [["Ag", "4d", 0.25, 0, 0.1328], ["Y", "4c", 0, 0.3796, 0.25], ["O", "4e", 0.25, 0.5, 0.001], ["S", "4c", 0, 0.787, 0.25]], "relaxed_in": "r²SCAN", "starting_structure": "a calculated one from the Open Quantum Materials Database"}, "values": {"refractive_index_at_long_wavelengths": 2.48, "electronic_permittivity": 6.15, "refractive_index_at_589_nm": 2.63, "refractive_index_at_589_nm_by_polarisation": {"along a": 2.6, "along b": 2.66, "along c": 2.61}, "birefringence_at_long_wavelengths": 0.039, "birefringence_at_589_nm": 0.056, "abbe_number": 13, "onset_of_direct_absorption_at_1_per_μm_eV": 3.33, "onset_above_band_gap_eV": 0.09, "onset_of_direct_absorption_at_10_per_μm_eV": 3.72, "direct_absorption_at_589_nm_per_μm": 0, "efficiency_of_an_ideal_solar_cell_0.5_μm_thick_by_direct_absorption_percent": 2.1}, "ground_state": {"method": "r²SCAN", "program": "dft", "energy_above_hull_meV_per_atom": 52, "magnetic_order": "none"}, "notes_on_the_results": {"notes": ["Every transition is moved up by 0.59 eV, which makes the least direct gap 3.25 eV, as in HSE06. That is also its band gap, to within 0.02 eV.", "The transition across r²SCAN's least direct gap, at Γ, is allowed: its Kane energy 2|p|²/m is 1.17 eV, as a mean over polarisations (0.00 along a, 0.00 along b and 3.5 along c).", "Some polarisation reaches 1 per μm at 3.29 eV, and at 3.43 eV all of them do, a spread of 0.14 eV. By axis, it is first reached at 3.32 eV along a, 3.43 eV along b and 3.29 eV along c.", "Up to 10 eV, the mean ε₂, smoothed by 0.1 eV, has peaks of 11 at 4.8 eV, 7.4 at 5.8 eV and 6.2 at 8.6 eV.", "The remaining notes are on the crystal's structure and ground state.", "The crystal's relaxation began in space group Pba2 with 16 atoms in the primitive cell, and ended within 0.03 Å of the higher symmetry of space group Pcca."]}, "run_times": {"this_property": ["HSE06 single point with band energies (16 atoms, 54 k-points, bands at 8 k-points): 23 s on 16 vCPUs (AMD EPYC).", "r²SCAN single point with independent-particle optics (16 atoms, 75 k-points, 160 bands, k·p interpolation between the k-points): 90 s on 4 vCPUs (Intel Xeon).", "r²SCAN single point with independent-particle optics (16 atoms, 75 k-points, 1 k-point for the optics, 48 empty bands): 24 s on 4 vCPUs (Intel Xeon).", "Together these used 14 vCPU-minutes."]}}